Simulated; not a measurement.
{"formula": "PbS", "space_group": "Fm-3m", "property": "point defect", "of": {"defect": "interstitial H"}, "method": {"name": "HSE06 supercell at one k-point, with the atoms relaxed from where r²SCAN+rVV10 left them after a search in PBEsol, and corrected for its size, with r²SCAN+rVV10's changes of energy in a larger supercell of 128 atoms", "program": "VASP 6.6.1, with our DFT code for the band gap and the permittivities, and pydefect 0.10.1 for the correction", "known_error": "Hydrogen's levels were 0.09 eV from measured ones on average in eight semiconductors; those tests had no larger supercell and no relaxation in the hybrid."}, "notes": ["Charges from +1 to −1 were calculated, in a supercell of 54 atoms whose images lie 12.6 Å apart. There, at one mean-value k-point, away from Γ, VASP relaxed ten defect structures with PBEsol, and then, with r²SCAN+rVV10, the best at each charge that the defect held. A relaxation stops, often at its first step in the second functional, once it is predicted to gain under 4 meV more in the first or 8 meV in the second, and that gain is counted. One that runs out of steps may have up to 50 meV left. The size correction (after Kumagai and Oba) uses a static permittivity of over 200.", "Only the nearest neighbours are listed, so longer bonds may be left out.", "A shallow level's depth isn't the hybrid's own, since the model takes its mass and permittivity from the study in r²SCAN.", "The remaining notes are on the crystal's structure and ground state.", "The ground state's two gaps alone don't show whether spin–orbit coupling has inverted the bands.", "Without spin–orbit coupling, the gap in r²SCAN+rVV10 of a compound of Pb, Bi or Po can be far wider than the real one, as it is in PbTe and Bi₂Te₃.", "With spin–orbit coupling a gap in r²SCAN+rVV10 is usually too narrow, unless the bands are inverted, so it needn't be nearer the real one than the gap without."], "values": {"host_band_gap_eV": 0.81, "stable_charges": [1, 0], "transition_levels": [{"charges": "+1/0", "above_valence_band_eV": 0.81, "below_conduction_band_eV": 0.0, "kind": "shallow donor"}]}, "structure": {"cell": {"a": 5.941}, "sites": [["Pb", "4a", 0, 0, 0], ["S", "4b", 0.5, 0.5, 0.5]], "relaxed_in": "r²SCAN+rVV10", "starting_structure": "a measured one from the Crystallography Open Database"}, "ground_state": {"method": "r²SCAN+rVV10", "program": "our DFT code", "energy_above_hull_meV_per_atom": 0, "magnetic_order": "none"}, "notes_on_the_results": {"notes": ["VASP then relaxed the perfect cell and two of the defect's structures in HSE06, on the same lattice but without dispersion forces. The perfect cell's atoms hardly moved. The valence-band top is the perfect cell's highest level, moved by r²SCAN's step from its k-point to the true top, and the gap of 0.8 eV is HSE06's by our DFT code. These values leave out spin–orbit coupling, which narrows the ground state's gap by 0.48 eV.", "With r²SCAN+rVV10, VASP also relaxed the states that are stable or nearly so in a larger supercell, of 128 atoms whose images lie 16.8 Å apart, and corrected them likewise. That changed their energies by +0.03 eV at +1 and +0.10 eV at −1. HSE06 wasn't run in that cell, and its energies at those charges are given the same changes.", "As the Fermi level rises through the gap, the defect's charge goes from +1 to 0. (+1/0) is shallow: no deeper state of its electron was found, and a hydrogen-like model with a calculated band mass of 0.19 free-electron masses binds it by under 0.01 eV. No negative state was found to be stable in the gap (though the crossing (+1/−1) lies only 0.01 eV inside the conduction band).", "Counting from the valence-band top, the study from r²SCAN+rVV10's energies, in the same gap, has (+1/−1) at 0.69 eV.", "At a charge of +1, it has 1 S at 1.35 Å.", "At a charge of −1 it can rearrange, but the best such structure that was found misses being stable by 0.03 eV where it comes nearest: it has 4 Pb at 2.25 to 2.51 Å.", "The defect's own relaxation in HSE06 gained 0.01 eV at +1 and 0.01 eV at −1.", "From H₂ gas at 1000 K and 1 bar, whatever else that would form, H⁺ costs 1.07 eV with the Fermi level at the valence-band top."]}, "run_times": {"this_property": ["Our DFT code, r²SCAN single point, 2 runs (2 atoms): 3 s (6×6×6 k-mesh) and 3 s (9×9×9 k-mesh) on 4 vCPUs.", "Our DFT code, r²SCAN single point with band energies, 3 runs (2 atoms): from 2 s (432 k-points, bands at 12 k-points) to 4 s (7×7×7 k-mesh, bands at 4 k-points) on 4 vCPUs (AMD EPYC), summing to 10 s.", "Our DFT code, HSE06 single point with band energies (2 atoms, 7×7×7 k-mesh, bands at 1 k-point): 10 s on 16 vCPUs (AMD EPYC).", "Our DFT code, r²SCAN DFPT Γ-point phonons, permittivity and Born charges with their ground state (2 atoms, 9×9×9 k-mesh, 9×9×9 k-mesh for the density and further k-points of its own for the field's response): 24 s on 4 vCPUs (AMD EPYC).", "Our DFT code, r²SCAN DFPT Γ-point phonons with their ground state (2 atoms, 14×14×14 k-mesh): 8 s on 16 vCPUs (AMD EPYC).", "pydefect, finite-size charge corrections, 14 runs: 1 to 2 s each on 4 vCPUs, summing to 27 s.", "Its runs, timed or not, include those on the perfect crystal, and the semilocal search for the defect's structures."]}}